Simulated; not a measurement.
{"material": "Zr in Ag", "family": "solutes and stacking faults in silver and gold", "design": {"metal": "Ag", "solute": "Zr"}, "subject": "A solute's effect on the intrinsic stacking fault of an fcc metal", "method": "The DFT code: r²SCAN with PAW at 420 eV and Gaussian smearing of 0.2 eV, extrapolated to none. Periodic stacks of six close-packed layers of four atoms, with and without an intrinsic fault, have their atoms relaxed in a fixed cell, on a mesh of 15×15×5 k-points, or 17×17×6 in Cu. A solute's volume comes from the stress in a cube of 108 atoms, which the learned potential PET-OMat relaxes first. It has 6×6×6 k-points, or 3×3×3 where a solute off centre leaves too little symmetry, which moved three solutes' volumes by 0.3 to 0.8 Å³. Solutes from Ti to Co, Nb to Ru and Ta to Os are given a starting spin. If PET-OMat finds that a rattle lowers any stack with the solute, all four start from its rattled minima. Those stacks, and the ones with spin in Ag or Au, have 11×11×4 k-points, or 13×13×5 in Cu.", "check_against_measurements": {"summary": "Six pure metals' faults were compared with the medians of electron microscopy's values (among them Cockayne 1971, Stobbs 1971, Jenkins 1972, Carter 1977, Mills 1989 and Balk 2001), and the ratio between two of them was about 30% off. Five solutes' slopes were 1.6 mJ/m² off for each at.%, against 2.7 for predicting no change: Sn in Ag (Ruff 1967), and in Cu, where ours were all steeper, Al (Carter 1977 and others), Mn (Phil. Mag. A 56, 161, 1987), Zn (Howie 1961) and Ge (J. Phys. Soc. Japan 18 Suppl. II, 118, 1963), the last two being single alloys of 8 to 10 at.% that we set against other studies' pure Cu. A sixth, Mg in Al (Kritzinger 1967), whose measured change is within its own error, was missed by 36. Those slopes took the pure metal as the zero. After tests in thicker stacks the third layer replaced it, and the same five are then 0.95 mJ/m² off, which is no fresh test. Differences between solutes were tested only within Cu, while nothing checks a solute in Au or the added volume.", "properties": {"slope of the stacking-fault energy": {"bar": "missed, with an error of 1.6 mJ/m² on five solutes in Cu and Ag, which is just at the bar and beats the 2.7 of predicting no change, though counting an imprecise measurement in Al would make both about 15, and the slope's zero has since been changed", "least_change_taken_as_resolved": "2.4 mJ/m² per at.%"}}}, "limits": "All is at 0 K. The solute takes the place of a metal atom and lies at random, so it doesn't gather at the fault, and whether it would dissolve or precipitate isn't tested. Each solute has six images of itself two bond lengths away in its layer, with their spins parallel. The third layer is the slope's zero, which leaves out whatever the solute does from afar, as by swelling the lattice. For six solutes in Cu, five of them picked since their third layer lay far from the pure metal's value, stacks of twelve layers gave slopes within 1.0 mJ/m² of these with their own farthest layer as the zero, and within 2.6 with the pure metal as the zero. All four slopes that were checked in Cu were 0.4 to 1.2 mJ/m² too negative, so the sign of a slope smaller than that is unsure. A solute with spin starts from one state in each cell, and no lower one is sought. In the DFT code, another start lowered the unrelaxed stack with the solute beside the fault by 0.04 to 0.06 eV for Ti in Ag, by 0.02 for V in Au, and by under 0.01 for six other pairs. There 0.01 eV is 0.4 mJ/m² in the slope, so the sign of Ti's in Ag is unsure.", "values": [{"property": "volume that one dissolved atom adds", "value": 4.827, "unit": "Å³"}, {"property": "stacking-fault energy of the pure metal", "value": 18.212, "unit": "mJ/m²"}, {"property": "slope of the stacking-fault energy", "value": 0.723, "unit": "mJ/m² per at.%"}], "report": "Ag is fcc here, with a = 4.105 Å and a bulk modulus of 102 GPa.\nIn the grain, Zr (in place of one Ag, 12 neighbours at 2.92 Å and the next at 4.10) changes the volume by +4.83 Å³, or +28% of one Ag atom's. The learned potential PET-OMat relaxed that cell, and r²SCAN's forces on it were too small to ask for a further step.\nAt 0 K, the intrinsic stacking fault of pure Ag costs 18.2 mJ/m². With Zr as a quarter of the first, second or third layer from the fault, it costs 5.2, -0.9 or -2.4. In so thin a stack the solute's images can shift all three alike, so the third is taken as the zero. A random solution has the first two's differences from it on both sides of the fault, so each at.% changes the fault's energy by +0.72 mJ/m².", "cells": [{"cell": "clean grain", "dft_version": "0.2.0", "k_mesh": [6, 6, 6], "energy_eV": -821225.5032094361, "stress_GPa": [[0.0319, -0.0, 0.0], [-0.0, 0.0319, -0.0], [0.0, -0.0, 0.0319]], "total_site_moment_bohr_magnetons": 0.0, "start_made_by": "the ideal lattice", "start_angstrom": {"symbols": ["Ag", "Ag", "Ag", "Ag", "Ag", "Ag", "Ag", "Ag", "Ag", "Ag", "Ag", "Ag", "Ag", "Ag", "Ag", "Ag", "Ag", "Ag", "Ag", "Ag", "Ag", "Ag", "Ag", "Ag", "Ag", "Ag", "Ag", "Ag", "Ag", "Ag", "Ag", "Ag", "Ag", "Ag", "Ag", "Ag", "Ag", "Ag", "Ag", "Ag", "Ag", "Ag", "Ag", "Ag", "Ag", "Ag", "Ag", "Ag", "Ag", "Ag", "Ag", "Ag", "Ag", "Ag", "Ag", "Ag", "Ag", "Ag", "Ag", "Ag", "Ag", "Ag", "Ag", "Ag", "Ag", "Ag", "Ag", "Ag", "Ag", "Ag", "Ag", "Ag", "Ag", "Ag", "Ag", "Ag", "Ag", "Ag", "Ag", "Ag", "Ag", "Ag", "Ag", "Ag", "Ag", "Ag", "Ag", "Ag", "Ag", "Ag", "Ag", "Ag", "Ag", "Ag", "Ag", "Ag", "Ag", "Ag", "Ag", "Ag", "Ag", "Ag", "Ag", "Ag", "Ag", "Ag", "Ag", "Ag"], "cell": [[12.3144, 0.0, 0.0], [0.0, 12.3144, 0.0], [0.0, 0.0, 12.3144]], "positions": [[0.0, 0.0, 0.0], [0.0, 2.0524, 2.0524], [2.0524, 0.0, 2.0524], [2.0524, 2.0524, 0.0], [0.0, 0.0, 4.1048], [0.0, 2.0524, 6.1572], [2.0524, 0.0, 6.1572], [2.0524, 2.0524, 4.1048], [0.0, 0.0, 8.2096], [0.0, 2.0524, 10.262], [2.0524, 0.0, 10.262], [2.0524, 2.0524, 8.2096], [0.0, 4.1048, 0.0], [0.0, 6.1572, 2.0524], [2.0524, 4.1048, 2.0524], [2.0524, 6.1572, 0.0], [0.0, 4.1048, 4.1048], [0.0, 6.1572, 6.1572], [2.0524, 4.1048, 6.1572], [2.0524, 6.1572, 4.1048], [0.0, 4.1048, 8.2096], [0.0, 6.1572, 10.262], [2.0524, 4.1048, 10.262], [2.0524, 6.1572, 8.2096], [0.0, 8.2096, 0.0], [0.0, 10.262, 2.0524], [2.0524, 8.2096, 2.0524], [2.0524, 10.262, 0.0], [0.0, 8.2096, 4.1048], [0.0, 10.262, 6.1572], [2.0524, 8.2096, 6.1572], [2.0524, 10.262, 4.1048], [0.0, 8.2096, 8.2096], [0.0, 10.262, 10.262], [2.0524, 8.2096, 10.262], [2.0524, 10.262, 8.2096], [4.1048, 0.0, 0.0], [4.1048, 2.0524, 2.0524], [6.1572, 0.0, 2.0524], [6.1572, 2.0524, 0.0], [4.1048, 0.0, 4.1048], [4.1048, 2.0524, 6.1572], [6.1572, 0.0, 6.1572], [6.1572, 2.0524, 4.1048], [4.1048, 0.0, 8.2096], [4.1048, 2.0524, 10.262], [6.1572, 0.0, 10.262], [6.1572, 2.0524, 8.2096], [4.1048, 4.1048, 0.0], [4.1048, 6.1572, 2.0524], [6.1572, 4.1048, 2.0524], [6.1572, 6.1572, 0.0], [4.1048, 4.1048, 4.1048], [4.1048, 6.1572, 6.1572], [6.1572, 4.1048, 6.1572], [6.1572, 6.1572, 4.1048], [4.1048, 4.1048, 8.2096], [4.1048, 6.1572, 10.262], [6.1572, 4.1048, 10.262], [6.1572, 6.1572, 8.2096], [4.1048, 8.2096, 0.0], [4.1048, 10.262, 2.0524], [6.1572, 8.2096, 2.0524], [6.1572, 10.262, 0.0], [4.1048, 8.2096, 4.1048], [4.1048, 10.262, 6.1572], [6.1572, 8.2096, 6.1572], [6.1572, 10.262, 4.1048], [4.1048, 8.2096, 8.2096], [4.1048, 10.262, 10.262], [6.1572, 8.2096, 10.262], [6.1572, 10.262, 8.2096], [8.2096, 0.0, 0.0], [8.2096, 2.0524, 2.0524], [10.262, 0.0, 2.0524], [10.262, 2.0524, 0.0], [8.2096, 0.0, 4.1048], [8.2096, 2.0524, 6.1572], [10.262, 0.0, 6.1572], [10.262, 2.0524, 4.1048], [8.2096, 0.0, 8.2096], [8.2096, 2.0524, 10.262], [10.262, 0.0, 10.262], [10.262, 2.0524, 8.2096], [8.2096, 4.1048, 0.0], [8.2096, 6.1572, 2.0524], [10.262, 4.1048, 2.0524], [10.262, 6.1572, 0.0], [8.2096, 4.1048, 4.1048], [8.2096, 6.1572, 6.1572], [10.262, 4.1048, 6.1572], [10.262, 6.1572, 4.1048], [8.2096, 4.1048, 8.2096], [8.2096, 6.1572, 10.262], [10.262, 4.1048, 10.262], [10.262, 6.1572, 8.2096], [8.2096, 8.2096, 0.0], [8.2096, 10.262, 2.0524], [10.262, 8.2096, 2.0524], [10.262, 10.262, 0.0], [8.2096, 8.2096, 4.1048], [8.2096, 10.262, 6.1572], [10.262, 8.2096, 6.1572], [10.262, 10.262, 4.1048], [8.2096, 8.2096, 8.2096], [8.2096, 10.262, 10.262], [10.262, 8.2096, 10.262], [10.262, 10.262, 8.2096]]}, "relaxed_by_dft_angstrom": {"symbols": ["Ag", "Ag", "Ag", "Ag", "Ag", "Ag", "Ag", "Ag", "Ag", "Ag", "Ag", "Ag", "Ag", "Ag", "Ag", "Ag", "Ag", "Ag", "Ag", "Ag", "Ag", "Ag", "Ag", "Ag", "Ag", "Ag", "Ag", "Ag", "Ag", "Ag", "Ag", "Ag", "Ag", "Ag", "Ag", "Ag", "Ag", "Ag", "Ag", "Ag", "Ag", "Ag", "Ag", "Ag", "Ag", "Ag", "Ag", "Ag", "Ag", "Ag", "Ag", "Ag", "Ag", "Ag", "Ag", "Ag", "Ag", "Ag", "Ag", "Ag", "Ag", "Ag", "Ag", "Ag", "Ag", "Ag", "Ag", "Ag", "Ag", "Ag", "Ag", "Ag", "Ag", "Ag", "Ag", "Ag", "Ag", "Ag", "Ag", "Ag", "Ag", "Ag", "Ag", "Ag", "Ag", "Ag", "Ag", "Ag", "Ag", "Ag", "Ag", "Ag", "Ag", "Ag", "Ag", "Ag", "Ag", "Ag", "Ag", "Ag", "Ag", "Ag", "Ag", "Ag", "Ag", "Ag", "Ag", "Ag"], "cell": [[12.3144, 0.0, 0.0], [0.0, 12.3144, 0.0], [0.0, 0.0, 12.3144]], "positions": [[0.0, 0.0, 0.0], [0.0, 2.0524, 2.0524], [2.0524, 0.0, 2.0524], [2.0524, 2.0524, 0.0], [0.0, 0.0, 4.1048], [0.0, 2.0524, 6.1572], [2.0524, 0.0, 6.1572], [2.0524, 2.0524, 4.1048], [0.0, 0.0, 8.2096], [0.0, 2.0524, 10.262], [2.0524, 0.0, 10.262], [2.0524, 2.0524, 8.2096], [0.0, 4.1048, 0.0], [0.0, 6.1572, 2.0524], [2.0524, 4.1048, 2.0524], [2.0524, 6.1572, 0.0], [0.0, 4.1048, 4.1048], [0.0, 6.1572, 6.1572], [2.0524, 4.1048, 6.1572], [2.0524, 6.1572, 4.1048], [0.0, 4.1048, 8.2096], [0.0, 6.1572, 10.262], [2.0524, 4.1048, 10.262], [2.0524, 6.1572, 8.2096], [0.0, 8.2096, 0.0], [0.0, 10.262, 2.0524], [2.0524, 8.2096, 2.0524], [2.0524, 10.262, 0.0], [0.0, 8.2096, 4.1048], [0.0, 10.262, 6.1572], [2.0524, 8.2096, 6.1572], [2.0524, 10.262, 4.1048], [0.0, 8.2096, 8.2096], [0.0, 10.262, 10.262], [2.0524, 8.2096, 10.262], [2.0524, 10.262, 8.2096], [4.1048, 0.0, 0.0], [4.1048, 2.0524, 2.0524], [6.1572, 0.0, 2.0524], [6.1572, 2.0524, 0.0], [4.1048, 0.0, 4.1048], [4.1048, 2.0524, 6.1572], [6.1572, 0.0, 6.1572], [6.1572, 2.0524, 4.1048], [4.1048, 0.0, 8.2096], [4.1048, 2.0524, 10.262], [6.1572, 0.0, 10.262], [6.1572, 2.0524, 8.2096], [4.1048, 4.1048, 0.0], [4.1048, 6.1572, 2.0524], [6.1572, 4.1048, 2.0524], [6.1572, 6.1572, 0.0], [4.1048, 4.1048, 4.1048], [4.1048, 6.1572, 6.1572], [6.1572, 4.1048, 6.1572], [6.1572, 6.1572, 4.1048], [4.1048, 4.1048, 8.2096], [4.1048, 6.1572, 10.262], [6.1572, 4.1048, 10.262], [6.1572, 6.1572, 8.2096], [4.1048, 8.2096, 0.0], [4.1048, 10.262, 2.0524], [6.1572, 8.2096, 2.0524], [6.1572, 10.262, 0.0], [4.1048, 8.2096, 4.1048], [4.1048, 10.262, 6.1572], [6.1572, 8.2096, 6.1572], [6.1572, 10.262, 4.1048], [4.1048, 8.2096, 8.2096], [4.1048, 10.262, 10.262], [6.1572, 8.2096, 10.262], [6.1572, 10.262, 8.2096], [8.2096, 0.0, 0.0], [8.2096, 2.0524, 2.0524], [10.262, 0.0, 2.0524], [10.262, 2.0524, 0.0], [8.2096, 0.0, 4.1048], [8.2096, 2.0524, 6.1572], [10.262, 0.0, 6.1572], [10.262, 2.0524, 4.1048], [8.2096, 0.0, 8.2096], [8.2096, 2.0524, 10.262], [10.262, 0.0, 10.262], [10.262, 2.0524, 8.2096], [8.2096, 4.1048, 0.0], [8.2096, 6.1572, 2.0524], [10.262, 4.1048, 2.0524], [10.262, 6.1572, 0.0], [8.2096, 4.1048, 4.1048], [8.2096, 6.1572, 6.1572], [10.262, 4.1048, 6.1572], [10.262, 6.1572, 4.1048], [8.2096, 4.1048, 8.2096], [8.2096, 6.1572, 10.262], [10.262, 4.1048, 10.262], [10.262, 6.1572, 8.2096], [8.2096, 8.2096, 0.0], [8.2096, 10.262, 2.0524], [10.262, 8.2096, 2.0524], [10.262, 10.262, 0.0], [8.2096, 8.2096, 4.1048], [8.2096, 10.262, 6.1572], [10.262, 8.2096, 6.1572], [10.262, 10.262, 4.1048], [8.2096, 8.2096, 8.2096], [8.2096, 10.262, 10.262], [10.262, 8.2096, 10.262], [10.262, 10.262, 8.2096]]}}, {"cell": "grain with one Zr", "site": "in place of one Ag, 12 neighbours at 2.92 Å and the next at 4.10", "energy_from_the_grain_eV": 0.0, "k_mesh": [6, 6, 6], "energy_eV": -817816.0998092756, "stress_GPa": [[-0.2323, -0.0, 0.0], [-0.0, -0.2323, 0.0], [0.0, 0.0, -0.2323]], "total_site_moment_bohr_magnetons": 0.0, "start_made_by": "relaxation in the learned potential PET-OMat", "start_angstrom": {"symbols": ["Zr", "Ag", "Ag", "Ag", "Ag", "Ag", "Ag", "Ag", "Ag", "Ag", "Ag", "Ag", "Ag", "Ag", "Ag", "Ag", "Ag", "Ag", "Ag", "Ag", "Ag", "Ag", "Ag", "Ag", "Ag", "Ag", "Ag", "Ag", "Ag", "Ag", "Ag", "Ag", "Ag", "Ag", "Ag", "Ag", "Ag", "Ag", "Ag", "Ag", "Ag", "Ag", "Ag", "Ag", "Ag", "Ag", "Ag", "Ag", "Ag", "Ag", "Ag", "Ag", "Ag", "Ag", "Ag", "Ag", "Ag", "Ag", "Ag", "Ag", "Ag", "Ag", "Ag", "Ag", "Ag", "Ag", "Ag", "Ag", "Ag", "Ag", "Ag", "Ag", "Ag", "Ag", "Ag", "Ag", "Ag", "Ag", "Ag", "Ag", "Ag", "Ag", "Ag", "Ag", "Ag", "Ag", "Ag", "Ag", "Ag", "Ag", "Ag", "Ag", "Ag", "Ag", "Ag", "Ag", "Ag", "Ag", "Ag", "Ag", "Ag", "Ag", "Ag", "Ag", "Ag", "Ag", "Ag", "Ag"], "cell": [[12.3144, 0.0, 0.0], [0.0, 12.3144, 0.0], [0.0, 0.0, 12.3144]], "positions": [[0.001141, 0.002503, 0.005775], [0.001141, 2.070209, 2.073481], [2.068848, 0.002503, 2.073481], [2.068848, 2.070209, 0.005775], [0.001141, 0.002503, 4.105357], [0.001141, 2.051705, 6.162975], [2.050343, 0.002503, 6.162975], [2.056847, 2.058209, 4.116493], [0.001141, 0.002503, 8.220593], [0.001141, 2.070209, 10.252469], [2.068848, 0.002503, 10.252469], [2.056847, 2.058209, 8.209457], [0.001141, 4.102085, 0.005775], [0.001141, 6.159703, 2.054977], [2.056847, 4.113221, 2.061481], [2.050343, 6.159703, 0.005775], [0.001141, 4.118979, 4.122251], [0.001141, 6.159703, 6.162975], [2.055448, 4.107621, 6.162975], [2.055448, 6.159703, 4.110893], [0.001141, 4.118979, 8.203699], [0.001141, 6.159703, 10.270974], [2.056847, 4.113221, 10.26447], [2.055448, 6.159703, 8.215058], [0.001141, 8.217322, 0.005775], [0.001141, 10.249197, 2.073481], [2.056847, 8.206185, 2.061481], [2.068848, 10.249197, 0.005775], [0.001141, 8.200427, 4.122251], [0.001141, 10.267702, 6.162975], [2.055448, 8.211786, 6.162975], [2.056847, 10.261198, 4.116493], [0.001141, 8.200427, 8.203699], [0.001141, 10.249197, 10.252469], [2.056847, 8.206185, 10.26447], [2.056847, 10.261198, 8.209457], [4.100723, 0.002503, 0.005775], [4.11186, 2.058209, 2.061481], [6.158341, 0.002503, 2.054977], [6.158341, 2.051705, 0.005775], [4.117617, 0.002503, 4.122251], [4.106259, 2.056809, 6.162975], [6.158341, 0.002503, 6.162975], [6.158341, 2.056809, 4.110893], [4.117617, 0.002503, 8.203699], [4.11186, 2.058209, 10.26447], [6.158341, 0.002503, 10.270974], [6.158341, 2.056809, 8.215058], [4.117617, 4.118979, 0.005775], [4.106259, 6.159703, 2.060081], [6.158341, 4.107621, 2.060081], [6.158341, 6.159703, 0.005775], [4.106672, 4.108033, 4.111305], [4.106325, 6.159703, 6.162975], [6.158341, 4.107687, 6.162975], [6.158341, 6.159703, 4.110959], [4.106672, 4.108033, 8.214645], [4.106259, 6.159703, 10.265869], [6.158341, 4.107621, 10.265869], [6.158341, 6.159703, 8.214991], [4.117617, 8.200427, 0.005775], [4.11186, 10.261198, 2.061481], [6.158341, 8.211786, 2.060081], [6.158341, 10.267702, 0.005775], [4.106672, 8.211373, 4.111305], [4.106259, 10.262597, 6.162975], [6.158341, 8.211719, 6.162975], [6.158341, 10.262597, 4.110893], [4.106672, 8.211373, 8.214645], [4.11186, 10.261198, 10.26447], [6.158341, 8.211786, 10.265869], [6.158341, 10.262597, 8.215058], [8.21596, 0.002503, 0.005775], [8.204823, 2.058209, 2.061481], [10.247835, 0.002503, 2.073481], [10.247835, 2.070209, 0.005775], [8.199066, 0.002503, 4.122251], [8.210424, 2.056809, 6.162975], [10.26634, 0.002503, 6.162975], [10.259836, 2.058209, 4.116493], [8.199066, 0.002503, 8.203699], [8.204823, 2.058209, 10.26447], [10.247835, 0.002503, 10.252469], [10.259836, 2.058209, 8.209457], [8.199066, 4.118979, 0.005775], [8.210424, 6.159703, 2.060081], [10.259836, 4.113221, 2.061481], [10.26634, 6.159703, 0.005775], [8.210011, 4.108033, 4.111305], [8.210357, 6.159703, 6.162975], [10.261235, 4.107621, 6.162975], [10.261235, 6.159703, 4.110893], [8.210011, 4.108033, 8.214645], [8.210424, 6.159703, 10.265869], [10.259836, 4.113221, 10.26447], [10.261235, 6.159703, 8.215058], [8.199066, 8.200427, 0.005775], [8.204823, 10.261198, 2.061481], [10.259836, 8.206185, 2.061481], [10.247835, 10.249197, 0.005775], [8.210011, 8.211373, 4.111305], [8.210424, 10.262597, 6.162975], [10.261235, 8.211786, 6.162975], [10.259836, 10.261198, 4.116493], [8.210011, 8.211373, 8.214645], [8.204823, 10.261198, 10.26447], [10.259836, 8.206185, 10.26447], [10.259836, 10.261198, 8.209457]]}, "relaxed_by_dft_angstrom": {"symbols": ["Zr", "Ag", "Ag", "Ag", "Ag", "Ag", "Ag", "Ag", "Ag", "Ag", "Ag", "Ag", "Ag", "Ag", "Ag", "Ag", "Ag", "Ag", "Ag", "Ag", "Ag", "Ag", "Ag", "Ag", "Ag", "Ag", "Ag", "Ag", "Ag", "Ag", "Ag", "Ag", "Ag", "Ag", "Ag", "Ag", "Ag", "Ag", "Ag", "Ag", "Ag", "Ag", "Ag", "Ag", "Ag", "Ag", "Ag", "Ag", "Ag", "Ag", "Ag", "Ag", "Ag", "Ag", "Ag", "Ag", "Ag", "Ag", "Ag", "Ag", "Ag", "Ag", "Ag", "Ag", "Ag", "Ag", "Ag", "Ag", "Ag", "Ag", "Ag", "Ag", "Ag", "Ag", "Ag", "Ag", "Ag", "Ag", "Ag", "Ag", "Ag", "Ag", "Ag", "Ag", "Ag", "Ag", "Ag", "Ag", "Ag", "Ag", "Ag", "Ag", "Ag", "Ag", "Ag", "Ag", "Ag", "Ag", "Ag", "Ag", "Ag", "Ag", "Ag", "Ag", "Ag", "Ag", "Ag", "Ag"], "cell": [[12.3144, 0.0, 0.0], [0.0, 12.3144, 0.0], [0.0, 0.0, 12.3144]], "positions": [[0.001141, 0.002503, 0.005775], [0.001141, 2.070209, 2.073481], [2.068847, 0.002503, 2.073481], [2.068847, 2.070209, 0.005775], [0.001141, 0.002503, 4.105357], [0.001141, 2.051705, 6.162975], [2.050343, 0.002503, 6.162975], [2.056847, 2.058209, 4.116493], [0.001141, 0.002503, 8.220593], [0.001141, 2.070209, 10.252469], [2.068847, 0.002503, 10.252469], [2.056847, 2.058209, 8.209457], [0.001141, 4.102085, 0.005775], [0.001141, 6.159703, 2.054977], [2.056847, 4.113221, 2.061481], [2.050343, 6.159703, 0.005775], [0.001141, 4.118979, 4.122251], [0.001141, 6.159703, 6.162975], [2.055447, 4.107621, 6.162975], [2.055447, 6.159703, 4.110893], [0.001141, 4.118979, 8.203699], [0.001141, 6.159703, 10.270974], [2.056847, 4.113221, 10.26447], [2.055447, 6.159703, 8.215058], [0.001141, 8.217321, 0.005775], [0.001141, 10.249197, 2.073481], [2.056847, 8.206185, 2.061481], [2.068847, 10.249197, 0.005775], [0.001141, 8.200427, 4.122251], [0.001141, 10.267702, 6.162975], [2.055447, 8.211786, 6.162975], [2.056847, 10.261198, 4.116493], [0.001141, 8.200427, 8.203699], [0.001141, 10.249197, 10.252469], [2.056847, 8.206185, 10.26447], [2.056847, 10.261198, 8.209457], [4.100723, 0.002503, 0.005775], [4.111859, 2.058209, 2.061481], [6.158341, 0.002503, 2.054977], [6.158341, 2.051705, 0.005775], [4.117617, 0.002503, 4.122251], [4.106259, 2.056809, 6.162975], [6.158341, 0.002503, 6.162975], [6.158341, 2.056809, 4.110893], [4.117617, 0.002503, 8.203699], [4.111859, 2.058209, 10.26447], [6.158341, 0.002503, 10.270974], [6.158341, 2.056809, 8.215058], [4.117617, 4.118979, 0.005775], [4.106259, 6.159703, 2.060081], [6.158341, 4.107621, 2.060081], [6.158341, 6.159703, 0.005775], [4.106671, 4.108033, 4.111305], [4.106325, 6.159703, 6.162975], [6.158341, 4.107687, 6.162975], [6.158341, 6.159703, 4.110959], [4.106671, 4.108033, 8.214645], [4.106259, 6.159703, 10.265869], [6.158341, 4.107621, 10.265869], [6.158341, 6.159703, 8.214991], [4.117617, 8.200427, 0.005775], [4.111859, 10.261198, 2.061481], [6.158341, 8.211786, 2.060081], [6.158341, 10.267702, 0.005775], [4.106671, 8.211373, 4.111305], [4.106259, 10.262597, 6.162975], [6.158341, 8.211719, 6.162975], [6.158341, 10.262597, 4.110893], [4.106671, 8.211373, 8.214645], [4.111859, 10.261198, 10.26447], [6.158341, 8.211786, 10.265869], [6.158341, 10.262597, 8.215058], [8.21596, 0.002503, 0.005775], [8.204823, 2.058209, 2.061481], [10.247835, 0.002503, 2.073481], [10.247835, 2.070209, 0.005775], [8.199065, 0.002503, 4.122251], [8.210424, 2.056809, 6.162975], [10.26634, 0.002503, 6.162975], [10.259836, 2.058209, 4.116493], [8.199065, 0.002503, 8.203699], [8.204823, 2.058209, 10.26447], [10.247835, 0.002503, 10.252469], [10.259836, 2.058209, 8.209457], [8.199065, 4.118979, 0.005775], [8.210424, 6.159703, 2.060081], [10.259836, 4.113221, 2.061481], [10.26634, 6.159703, 0.005775], [8.210011, 4.108033, 4.111305], [8.210357, 6.159703, 6.162975], [10.261235, 4.107621, 6.162975], [10.261235, 6.159703, 4.110893], [8.210011, 4.108033, 8.214645], [8.210424, 6.159703, 10.265869], [10.259836, 4.113221, 10.26447], [10.261235, 6.159703, 8.215058], [8.199065, 8.200427, 0.005775], [8.204823, 10.261198, 2.061481], [10.259836, 8.206185, 2.061481], [10.247835, 10.249197, 0.005775], [8.210011, 8.211373, 4.111305], [8.210424, 10.262597, 6.162975], [10.261235, 8.211786, 6.162975], [10.259836, 10.261198, 4.116493], [8.210011, 8.211373, 8.214645], [8.204823, 10.261198, 10.26447], [10.259836, 8.206185, 10.26447], [10.259836, 10.261198, 8.209457]]}}, {"cell": "close-packed stack, pure, with no fault", "dft_version": "0.2.0", "k_mesh": [15, 15, 5], "energy_eV": -182494.56517566176, "stress_GPa": [[0.1023, 0.0, 0.0], [0.0, 0.1023, 0.0], [0.0, 0.0, -0.0302]], "total_site_moment_bohr_magnetons": 0.0, "start_made_by": "the ideal lattice", "start_angstrom": {"symbols": ["Ag", "Ag", "Ag", "Ag", "Ag", "Ag", "Ag", "Ag", "Ag", "Ag", "Ag", "Ag", "Ag", "Ag", "Ag", "Ag", "Ag", "Ag", "Ag", "Ag", "Ag", "Ag", "Ag", "Ag"], "cell": [[5.805347, -0.0, 0.0], [2.902673, 5.027578, 0.0], [0.0, 0.0, 14.220137]], "positions": [[0.0, 0.0, 0.0], [1.451337, 2.513789, 0.0], [2.902673, -0.0, 0.0], [4.35401, 2.513789, 0.0], [1.451337, 0.83793, 2.370023], [2.902673, 3.351718, 2.370023], [4.35401, 0.83793, 2.370023], [5.805347, 3.351718, 2.370023], [2.902673, 1.675859, 4.740046], [4.35401, 4.189648, 4.740046], [5.805347, 1.675859, 4.740046], [7.256683, 4.189648, 4.740046], [4.35401, 2.513789, 7.110069], [2.902673, 0.0, 7.110069], [1.451337, 2.513789, 7.110069], [-0.0, 0.0, 7.110069], [5.805347, 3.351718, 9.480091], [4.35401, 0.83793, 9.480091], [2.902673, 3.351718, 9.480091], [1.451337, 0.83793, 9.480091], [7.256683, 4.189648, 11.850114], [5.805347, 1.675859, 11.850114], [4.35401, 4.189648, 11.850114], [2.902673, 1.675859, 11.850114]]}, "relaxed_by_dft_angstrom": {"symbols": ["Ag", "Ag", "Ag", "Ag", "Ag", "Ag", "Ag", "Ag", "Ag", "Ag", "Ag", "Ag", "Ag", "Ag", "Ag", "Ag", "Ag", "Ag", "Ag", "Ag", "Ag", "Ag", "Ag", "Ag"], "cell": [[5.805347, 0.0, 0.0], [2.902673, 5.027578, 0.0], [0.0, 0.0, 14.220137]], "positions": [[-0.0, -0.0, 0.0], [1.451336, 2.513789, 0.0], [2.902674, -0.0, 0.0], [4.35401, 2.513789, 0.0], [1.451337, 0.837929, 2.370023], [2.902673, 3.351718, 2.370023], [4.35401, 0.837929, 2.370023], [5.805347, 3.351718, 2.370023], [2.902673, 1.675859, 4.740046], [4.35401, 4.189648, 4.740046], [5.805347, 1.675859, 4.740046], [7.256683, 4.189648, 4.740046], [4.35401, 2.513789, 7.110069], [2.902674, -0.0, 7.110069], [1.451336, 2.513789, 7.110069], [-0.0, -0.0, 7.110069], [5.805347, 3.351718, 9.480091], [4.35401, 0.837929, 9.480091], [2.902673, 3.351718, 9.480091], [1.451337, 0.837929, 9.480091], [7.256683, 4.189648, 11.850114], [5.805347, 1.675859, 11.850114], [4.35401, 4.189648, 11.850114], [2.902673, 1.675859, 11.850114]]}}, {"cell": "close-packed stack, pure, with a fault", "dft_version": "0.2.0", "k_mesh": [15, 15, 5], "energy_eV": -182494.53199913597, "stress_GPa": [[0.1084, -0.0008, 0.0215], [-0.0008, 0.1075, -0.0124], [0.0215, -0.0124, -0.2204]], "total_site_moment_bohr_magnetons": 0.0, "start_made_by": "the ideal lattice", "start_angstrom": {"symbols": ["Ag", "Ag", "Ag", "Ag", "Ag", "Ag", "Ag", "Ag", "Ag", "Ag", "Ag", "Ag", "Ag", "Ag", "Ag", "Ag", "Ag", "Ag", "Ag", "Ag", "Ag", "Ag", "Ag", "Ag"], "cell": [[5.805347, -0.0, 0.0], [2.902673, 5.027578, 0.0], [-1.451337, 0.83793, 14.220137]], "positions": [[0.0, 0.0, 0.0], [1.451337, 2.513789, 0.0], [2.902673, -0.0, 0.0], [4.35401, 2.513789, 0.0], [1.451337, 0.83793, 2.370023], [2.902673, 3.351718, 2.370023], [4.35401, 0.83793, 2.370023], [5.805347, 3.351718, 2.370023], [2.902673, 1.675859, 4.740046], [4.35401, 4.189648, 4.740046], [5.805347, 1.675859, 4.740046], [7.256683, 4.189648, 4.740046], [4.35401, 2.513789, 7.110069], [5.805347, 5.027578, 7.110069], [1.451337, 2.513789, 7.110069], [2.902673, 5.027578, 7.110069], [5.805347, 3.351718, 9.480091], [4.35401, 0.83793, 9.480091], [2.902673, 3.351718, 9.480091], [1.451337, 0.83793, 9.480091], [1.451337, 4.189648, 11.850114], [0.0, 1.675859, 11.850114], [4.35401, 4.189648, 11.850114], [2.902673, 1.675859, 11.850114]]}, "relaxed_by_dft_angstrom": {"symbols": ["Ag", "Ag", "Ag", "Ag", "Ag", "Ag", "Ag", "Ag", "Ag", "Ag", "Ag", "Ag", "Ag", "Ag", "Ag", "Ag", "Ag", "Ag", "Ag", "Ag", "Ag", "Ag", "Ag", "Ag"], "cell": [[5.805347, 0.0, 0.0], [2.902673, 5.027578, 0.0], [-1.451337, 0.83793, 14.220137]], "positions": [[-0.00011, 6.3e-05, 0.003446], [1.451227, 2.513852, 0.003446], [2.902564, 6.3e-05, 0.003446], [4.3539, 2.513852, 0.003446], [1.451288, 0.837958, 2.375123], [2.902624, 3.351747, 2.375123], [4.353961, 0.837958, 2.375123], [5.805298, 3.351747, 2.375123], [2.902654, 1.67587, 4.741737], [4.353991, 4.189659, 4.741737], [5.805328, 1.67587, 4.741737], [7.256664, 4.189659, 4.741737], [4.354029, 2.513778, 7.108378], [5.805366, 5.027567, 7.108378], [1.451356, 2.513778, 7.108378], [2.902692, 5.027567, 7.108378], [5.805396, 3.35169, 9.474992], [4.354059, 0.837901, 9.474992], [2.902722, 3.35169, 9.474992], [1.451386, 0.837901, 9.474992], [1.451446, 4.189585, 11.846668], [0.00011, 1.675796, 11.846668], [4.35412, 4.189585, 11.846668], [2.902783, 1.675796, 11.846668]]}}, {"cell": "close-packed stack, one Zr, with no fault", "k_mesh": [15, 15, 5], "energy_eV": -179084.7160819795, "stress_GPa": [[-0.1172, 0.0, -0.0], [0.0, -0.1172, -0.0], [-0.0, -0.0, -0.1686]], "total_site_moment_bohr_magnetons": 0.0, "start_made_by": "the ideal lattice", "start_angstrom": {"symbols": ["Zr", "Ag", "Ag", "Ag", "Ag", "Ag", "Ag", "Ag", "Ag", "Ag", "Ag", "Ag", "Ag", "Ag", "Ag", "Ag", "Ag", "Ag", "Ag", "Ag", "Ag", "Ag", "Ag", "Ag"], "cell": [[5.827974, -0.0, -0.0], [2.913987, 5.047174, -0.0], [0.0, 0.0, 14.275563]], "positions": [[0.0, 0.0, 0.0], [1.456994, 2.523587, -0.0], [2.913987, -0.0, -0.0], [4.370981, 2.523587, -0.0], [1.456994, 0.841196, 2.37926], [2.913987, 3.364782, 2.37926], [4.370981, 0.841196, 2.37926], [5.827974, 3.364782, 2.37926], [2.913987, 1.682391, 4.758521], [4.370981, 4.205978, 4.758521], [5.827974, 1.682391, 4.758521], [7.284968, 4.205978, 4.758521], [4.370981, 2.523587, 7.137781], [2.913987, 0.0, 7.137781], [1.456994, 2.523587, 7.137781], [0.0, 0.0, 7.137781], [5.827974, 3.364782, 9.517042], [4.370981, 0.841196, 9.517042], [2.913987, 3.364782, 9.517042], [1.456994, 0.841196, 9.517042], [7.284968, 4.205978, 11.896302], [5.827974, 1.682391, 11.896302], [4.370981, 4.205978, 11.896302], [2.913987, 1.682391, 11.896302]]}, "relaxed_by_dft_angstrom": {"symbols": ["Zr", "Ag", "Ag", "Ag", "Ag", "Ag", "Ag", "Ag", "Ag", "Ag", "Ag", "Ag", "Ag", "Ag", "Ag", "Ag", "Ag", "Ag", "Ag", "Ag", "Ag", "Ag", "Ag", "Ag"], "cell": [[5.827974, 0.0, 0.0], [2.913987, 5.047174, 0.0], [0.0, 0.0, 14.275563]], "positions": [[0.0, -0.0, -0.0], [1.456994, 2.523587, -0.0], [2.913987, -0.0, -0.0], [4.370981, 2.523587, -0.0], [1.462193, 0.844197, 2.414177], [2.913987, 3.358779, 2.414177], [4.365782, 0.844197, 2.414177], [5.827974, 3.364782, 2.368754], [2.913987, 1.682391, 4.79388], [4.375941, 4.203114, 4.767057], [5.827974, 1.688119, 4.767057], [7.280007, 4.203114, 4.767057], [4.370981, 2.523587, 7.137781], [2.913987, -0.0, 7.137781], [1.456994, 2.523587, 7.137781], [0.0, -0.0, 7.137781], [5.827974, 3.364782, 9.481683], [4.36602, 0.844059, 9.508506], [2.913987, 3.359055, 9.508506], [1.461954, 0.844059, 9.508506], [7.279769, 4.202977, 11.861386], [5.827974, 1.688394, 11.861386], [4.37618, 4.202977, 11.861386], [2.913987, 1.682391, 11.906808]]}}, {"cell": "close-packed stack, one Zr in layer 1 from a fault", "k_mesh": [15, 15, 5], "energy_eV": -179084.7065301979, "stress_GPa": [[-0.1598, -0.006, -0.0468], [-0.006, -0.1667, 0.027], [-0.0468, 0.027, -0.1138]], "total_site_moment_bohr_magnetons": 0.0, "start_made_by": "the ideal lattice", "start_angstrom": {"symbols": ["Zr", "Ag", "Ag", "Ag", "Ag", "Ag", "Ag", "Ag", "Ag", "Ag", "Ag", "Ag", "Ag", "Ag", "Ag", "Ag", "Ag", "Ag", "Ag", "Ag", "Ag", "Ag", "Ag", "Ag"], "cell": [[5.827974, -0.0, -0.0], [2.913987, 5.047174, -0.0], [-1.456994, 0.841196, 14.275563]], "positions": [[0.0, 0.0, 0.0], [1.456994, 2.523587, -0.0], [2.913987, -0.0, -0.0], [4.370981, 2.523587, -0.0], [1.456994, 0.841196, 2.37926], [2.913987, 3.364782, 2.37926], [4.370981, 0.841196, 2.37926], [5.827974, 3.364782, 2.37926], [2.913987, 1.682391, 4.758521], [4.370981, 4.205978, 4.758521], [5.827974, 1.682391, 4.758521], [7.284968, 4.205978, 4.758521], [4.370981, 2.523587, 7.137781], [5.827974, 5.047174, 7.137781], [1.456994, 2.523587, 7.137781], [2.913987, 5.047174, 7.137781], [5.827974, 3.364782, 9.517042], [4.370981, 0.841196, 9.517042], [2.913987, 3.364782, 9.517042], [1.456994, 0.841196, 9.517042], [1.456994, 4.205978, 11.896302], [0.0, 1.682391, 11.896302], [4.370981, 4.205978, 11.896302], [2.913987, 1.682391, 11.896302]]}, "relaxed_by_dft_angstrom": {"symbols": ["Zr", "Ag", "Ag", "Ag", "Ag", "Ag", "Ag", "Ag", "Ag", "Ag", "Ag", "Ag", "Ag", "Ag", "Ag", "Ag", "Ag", "Ag", "Ag", "Ag", "Ag", "Ag", "Ag", "Ag"], "cell": [[5.827974, 0.0, 0.0], [2.913987, 5.047174, 0.0], [-1.456994, 0.841196, 14.275563]], "positions": [[-0.004136, 0.002388, -0.00353], [1.469111, 2.516591, -0.004178], [2.911193, 0.0137, 0.008508], [4.357719, 2.519157, 0.008508], [1.465791, 0.842771, 2.419894], [2.917021, 3.356376, 2.419894], [4.37057, 0.841433, 2.426803], [5.831569, 3.362707, 2.358849], [2.914036, 1.682363, 4.802054], [4.378433, 4.201676, 4.771089], [5.832001, 1.689285, 4.764282], [7.281011, 4.199043, 4.764282], [4.375644, 2.522872, 7.138598], [5.830925, 5.043493, 7.138598], [1.452747, 2.526039, 7.137472], [2.910727, 5.049056, 7.132046], [5.823525, 3.367351, 9.499585], [4.368533, 0.842609, 9.508793], [2.916187, 3.365957, 9.491324], [1.457076, 0.838703, 9.491324], [1.457086, 4.202212, 11.854494], [0.003308, 1.684194, 11.854494], [4.370153, 4.206456, 11.911471], [2.901414, 1.68965, 11.860971]]}}, {"cell": "close-packed stack, one Zr in layer 2 from a fault", "k_mesh": [15, 15, 5], "energy_eV": -179084.71772973632, "stress_GPa": [[-0.2454, 0.0266, -0.0187], [0.0266, -0.2147, 0.0108], [-0.0187, 0.0108, 0.0153]], "total_site_moment_bohr_magnetons": 0.0, "start_made_by": "the ideal lattice", "start_angstrom": {"symbols": ["Ag", "Ag", "Ag", "Ag", "Zr", "Ag", "Ag", "Ag", "Ag", "Ag", "Ag", "Ag", "Ag", "Ag", "Ag", "Ag", "Ag", "Ag", "Ag", "Ag", "Ag", "Ag", "Ag", "Ag"], "cell": [[5.827974, -0.0, -0.0], [2.913987, 5.047174, -0.0], [-1.456994, 0.841196, 14.275563]], "positions": [[0.0, 0.0, 0.0], [1.456994, 2.523587, -0.0], [2.913987, -0.0, -0.0], [4.370981, 2.523587, -0.0], [1.456994, 0.841196, 2.37926], [2.913987, 3.364782, 2.37926], [4.370981, 0.841196, 2.37926], [5.827974, 3.364782, 2.37926], [2.913987, 1.682391, 4.758521], [4.370981, 4.205978, 4.758521], [5.827974, 1.682391, 4.758521], [7.284968, 4.205978, 4.758521], [4.370981, 2.523587, 7.137781], [5.827974, 5.047174, 7.137781], [1.456994, 2.523587, 7.137781], [2.913987, 5.047174, 7.137781], [5.827974, 3.364782, 9.517042], [4.370981, 0.841196, 9.517042], [2.913987, 3.364782, 9.517042], [1.456994, 0.841196, 9.517042], [1.456994, 4.205978, 11.896302], [0.0, 1.682391, 11.896302], [4.370981, 4.205978, 11.896302], [2.913987, 1.682391, 11.896302]]}, "relaxed_by_dft_angstrom": {"symbols": ["Ag", "Ag", "Ag", "Ag", "Zr", "Ag", "Ag", "Ag", "Ag", "Ag", "Ag", "Ag", "Ag", "Ag", "Ag", "Ag", "Ag", "Ag", "Ag", "Ag", "Ag", "Ag", "Ag", "Ag"], "cell": [[5.827974, 0.0, 0.0], [2.913987, 5.047174, 0.0], [-1.456994, 0.841196, 14.275563]], "positions": [[-0.014504, 0.000264, -0.026547], [1.449513, 2.536016, -0.026547], [2.911523, 0.001423, -0.033481], [4.36768, 2.525493, 0.007033], [1.456328, 0.84158, 2.378795], [2.913578, 3.365019, 2.384792], [4.370092, 0.842001, 2.384757], [5.826833, 3.365149, 2.384757], [2.926371, 1.681195, 4.791425], [4.378208, 4.195852, 4.791425], [5.829957, 1.681246, 4.795395], [7.286554, 4.205062, 4.751877], [4.372786, 2.522545, 7.171412], [5.834594, 5.043352, 7.156103], [1.46239, 2.528037, 7.13878], [2.912832, 5.040276, 7.13878], [5.833366, 3.360235, 9.513607], [4.377615, 0.8388, 9.513607], [2.910471, 3.366813, 9.513968], [1.452354, 0.843875, 9.509377], [1.457415, 4.205735, 11.880418], [-0.003071, 1.684164, 11.89148], [4.36606, 4.204625, 11.872205], [2.912699, 1.687329, 11.872205]]}}, {"cell": "close-packed stack, one Zr in layer 3 from a fault", "k_mesh": [15, 15, 5], "energy_eV": -179084.72042527187, "stress_GPa": [[-0.2418, 0.02, -0.0238], [0.02, -0.2187, 0.0137], [-0.0238, 0.0137, 0.0119]], "total_site_moment_bohr_magnetons": 0.0, "start_made_by": "the ideal lattice", "start_angstrom": {"symbols": ["Ag", "Ag", "Ag", "Ag", "Ag", "Ag", "Ag", "Ag", "Zr", "Ag", "Ag", "Ag", "Ag", "Ag", "Ag", "Ag", "Ag", "Ag", "Ag", "Ag", "Ag", "Ag", "Ag", "Ag"], "cell": [[5.827974, -0.0, -0.0], [2.913987, 5.047174, -0.0], [-1.456994, 0.841196, 14.275563]], "positions": [[0.0, 0.0, 0.0], [1.456994, 2.523587, -0.0], [2.913987, -0.0, -0.0], [4.370981, 2.523587, -0.0], [1.456994, 0.841196, 2.37926], [2.913987, 3.364782, 2.37926], [4.370981, 0.841196, 2.37926], [5.827974, 3.364782, 2.37926], [2.913987, 1.682391, 4.758521], [4.370981, 4.205978, 4.758521], [5.827974, 1.682391, 4.758521], [7.284968, 4.205978, 4.758521], [4.370981, 2.523587, 7.137781], [5.827974, 5.047174, 7.137781], [1.456994, 2.523587, 7.137781], [2.913987, 5.047174, 7.137781], [5.827974, 3.364782, 9.517042], [4.370981, 0.841196, 9.517042], [2.913987, 3.364782, 9.517042], [1.456994, 0.841196, 9.517042], [1.456994, 4.205978, 11.896302], [0.0, 1.682391, 11.896302], [4.370981, 4.205978, 11.896302], [2.913987, 1.682391, 11.896302]]}, "relaxed_by_dft_angstrom": {"symbols": ["Ag", "Ag", "Ag", "Ag", "Ag", "Ag", "Ag", "Ag", "Zr", "Ag", "Ag", "Ag", "Ag", "Ag", "Ag", "Ag", "Ag", "Ag", "Ag", "Ag", "Ag", "Ag", "Ag", "Ag"], "cell": [[5.827974, 0.0, 0.0], [2.913987, 5.047174, 0.0], [-1.456994, 0.841196, 14.275563]], "positions": [[-0.002527, 0.001459, -0.033866], [1.450879, 2.527117, -0.01273], [2.909738, -0.00324, 4.4e-05], [4.371662, 2.528886, 4.4e-05], [1.443269, 0.841864, 2.351694], [2.906546, 3.376334, 2.351694], [4.369423, 0.842095, 2.347522], [5.825609, 3.366148, 2.392686], [2.913483, 1.682682, 4.758872], [4.370671, 4.206157, 4.759971], [5.827534, 1.682502, 4.7602], [7.284651, 4.206304, 4.7602], [4.383874, 2.522698, 7.168249], [5.835191, 5.036452, 7.168249], [1.458559, 2.522683, 7.172261], [2.915824, 5.046113, 7.127814], [5.829216, 3.364066, 9.547726], [4.377463, 0.837453, 9.531315], [2.919403, 3.369273, 9.515365], [1.455812, 0.83426, 9.515365], [1.462271, 4.200144, 11.892067], [0.007691, 1.680738, 11.892067], [4.36722, 4.20815, 11.897575], [2.90818, 1.685744, 11.891242]]}}], "run_times": ["r²SCAN equation of state in the DFT code (1 atoms): 14 s on 16 vCPUs (Intel Xeon).", "vibrations with the learned potential PET-OMat (108 atoms): 63 s on 16 vCPUs (Intel Xeon).", "search for sites, and vibrations, with the learned potential PET-OMat (108 atoms): 113 s on 16 vCPUs (AMD EPYC).", "r²SCAN relaxation, 4 runs (24 to 108 atoms): 33 to 134 s each on 16 vCPUs (AMD EPYC).", "r²SCAN relaxation, 4 runs (24 atoms): 87 to 340 s each on 60 vCPUs (AMD EPYC).", "search for states of lower symmetry with the learned potential PET-OMat (24 atoms): 13 s on 16 vCPUs (Intel Xeon)."]}